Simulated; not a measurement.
{"formula": "Ba4ZrN4", "space_group": "P-1", "property": "Seebeck coefficient against doping and temperature", "of": {"carriers": "holes"}, "method": {"name": "Boltzmann equation at a constant relaxation time, on r²SCAN's bands with spin–orbit coupling", "program": "The DFT code and BoltzTraP2 26.3.1", "known_error": "In our only tests with gaps over 1 eV in r²SCAN, on three oxides and TiCoSb, whose gaps reach 2.2 eV, it fell short of all 14 measured coefficients, typically by a third. Our checks add no k-points between the lines that a note describes, so a value can occasionally be off by several times what they show, above all where many bands cross near an edge, as in a supercell."}, "notes": ["Each mass is that of one parabolic band with as many holes and the same conductivity or Seebeck coefficient.", "The values without an axis are for grains of all orientations side by side. In so low a symmetry the axes are the conductivity's principal ones, which are found anew at each doping and temperature.", "While one sign of carrier conducts, the coefficient depends on how the relaxation time changes with energy, and not on its length. The second set of values has scattering in proportion to the density of states, which in doped crystals missed measurements by more, nearly always falling short, and sometimes had the wrong sign.", "The highest power factor is sought among the dopings of 10¹⁷ to 10²¹ per cm³ that give the coefficient the carriers' own sign, and leave the Fermi level within 0.5 eV of the gap.", "Doping only moves the Fermi level in the static crystal's bands, which is crude at 10²¹ per cm³. Phonon drag and polarons are left out, and whether the crystal can be so doped or so heated isn't calculated.", "The remaining notes are on the crystal's structure and ground state.", "The gap in r²SCAN is typically 20 to 30% too narrow, by our tests."], "caution": "Some of these results are doubtful; see the notes after them.", "structure": {"cell": {"a": 6.857, "b": 6.87, "c": 9.99, "alpha": 71.71, "beta": 78.7, "gamma": 65.79}, "sites": [["Ba", "2i", 0.2152, 0.4766, 0.118], ["Ba", "2i", 0.2367, 0.9204, 0.3378], ["Ba", "2i", 0.2453, 0.2618, 0.5351], ["Ba", "2i", 0.2824, 0.008, 0.9368], ["Zr", "2i", 0.2801, 0.6578, 0.7419], ["N", "2i", 0.0366, 0.8265, 0.8725], ["N", "2i", 0.1114, 0.6786, 0.5785], ["N", "2i", 0.4486, 0.3462, 0.8746], ["N", "2i", 0.487, 0.832, 0.6858]], "relaxed_in": "r²SCAN", "starting_structure": "a calculated one from the Materials Project"}, "values": {"net_doping_per_cm3": [1e+18, 1e+19, 1e+20, 1e+21], "seebeck_coefficient_microvolt_per_K": {"300 K": [548, 352, 171, 61], "600 K": [660, 462, 270, 107], "900 K": [692, 524, 328, 146]}, "seebeck_coefficient_with_scattering_by_density_of_states_microvolt_per_K": {"300 K": [485, 289, 110, -33], "600 K": [581, 383, 189, 16], "900 K": [592, 446, 250, 63]}, "seebeck_coefficient_by_axis_microvolt_per_K": {"best conducting": {"300 K": [546, 350, 166, 60], "600 K": [656, 458, 266, 100], "900 K": [707, 518, 322, 138]}, "second": {"300 K": [549, 353, 172, 51], "600 K": [655, 457, 264, 102], "900 K": [690, 519, 324, 142]}, "third": {"300 K": [552, 357, 187, 91], "600 K": [691, 494, 303, 138], "900 K": [660, 556, 361, 176]}}, "conductivity_over_relaxation_time_1e18_per_ohm_m_s": {"300 K": [0.02, 0.2, 1.9, 11], "600 K": [0.013, 0.13, 1.3, 8.4], "900 K": [0.0086, 0.084, 0.81, 6.1]}, "conductivity_over_relaxation_time_by_axis_1e18_per_ohm_m_s": {"best conducting": {"300 K": [0.028, 0.28, 2.6, 15], "600 K": [0.018, 0.18, 1.7, 11], "900 K": [0.011, 0.11, 1.0, 7.8]}, "second": {"300 K": [0.027, 0.27, 2.5, 13], "600 K": [0.017, 0.17, 1.6, 10], "900 K": [0.011, 0.11, 1.0, 7.5]}, "third": {"300 K": [0.0067, 0.067, 0.63, 5.2], "600 K": [0.0052, 0.051, 0.5, 4.0], "900 K": [0.004, 0.038, 0.37, 3.1]}}, "undoped_seebeck_coefficient_microvolt_per_K": {"600 K": -472, "900 K": -420}, "undoped_seebeck_coefficient_with_scattering_by_density_of_states_microvolt_per_K": {"600 K": -721, "900 K": -564}, "undoped_seebeck_coefficient_by_axis_microvolt_per_K": {"best conducting": {"600 K": -587, "900 K": -690}, "second": {"600 K": -818, "900 K": -387}, "third": {"600 K": 424, "900 K": 99}}, "undoped_conductivity_over_relaxation_time_1e18_per_ohm_m_s": {"600 K": 2.1e-05, "900 K": 0.0025}, "undoped_conductivity_over_relaxation_time_by_axis_1e18_per_ohm_m_s": {"best conducting": {"600 K": 2.6e-05, "900 K": 0.0031}, "second": {"600 K": 2.5e-05, "900 K": 0.003}, "third": {"600 K": 1.3e-05, "900 K": 0.0014}}, "undoped_carriers_of_each_sign_per_cm3": {"600 K": 490000000000000.0, "900 K": 7.5e+16}, "fermi_level_below_the_valence_band_top_eV": {"300 K": [-0.1, -0.04, 0.04, 0.16], "600 K": [-0.27, -0.15, -0.03, 0.12], "900 K": [-0.48, -0.31, -0.13, 0.07]}, "conductivity_mass_in_electron_masses": {"300 K": [1.4, 1.4, 1.5, 2.5], "600 K": [2.1, 2.1, 2.2, 3.4], "900 K": [3.4, 3.4, 3.5, 4.6]}, "seebeck_mass_in_electron_masses": {"300 K": [1.5, 1.5, 1.6, 2.1], "600 K": [1.8, 1.8, 1.9, 1.9], "900 K": [2.0, 2.0, 2.0, 2.0]}, "highest_power_factor_over_relaxation_time_1e10_W_per_m_K2_s": {"300 K": 5.8, "600 K": 12, "900 K": 14}, "doping_at_that_power_factor_per_cm3": {"300 K": 2e+20, "600 K": 4e+20, "900 K": 6e+20}, "seebeck_coefficient_at_that_power_factor_microvolt_per_K": {"300 K": 130, "600 K": 169, "900 K": 186}, "gap_of_these_bands_eV": 1.3}, "ground_state": {"method": "r²SCAN", "program": "dft", "energy_above_hull_meV_per_atom": 20, "magnetic_order": "none"}, "notes_on_the_results": {"notes": ["The undoped crystal's own electrons and holes change the coefficient by 10 μV/K or more up to 10¹⁸ per cm³ at 900 K, and the second set's often at heavier doping and lower temperature too. Those values hang on the gap, and on giving electrons and holes the same relaxation time. r²SCAN usually makes a gap too narrow.", "The bands have a gap of 1.30 eV, against a gap of 1.30 eV without spin–orbit coupling.", "Within 0.3 eV of their top, the valence bands have maxima at the zone-boundary point k = (0.5, 0.5, 0) (one valley), at a point near k = (0.1, 0.1, −0.04) (2 valleys, 0.14 eV lower) and at a point near k = (0.4, 0.35, 0.12) (2 valleys, 0.24 eV lower). Here k is in the reciprocal axes of the conventional cell. Valleys with a barrier of under 15 meV between them count as one. Where two bands cross, the interpolation can make the crossing look like a valley.", "The sums count the calculated bands' states within 1.2 eV of the band edges, with BoltzTraP2's limit on the Fermi function's argument (fd._FD_XMAX) set to 60. For the second set, our script finds the mean squared velocity at each energy in bins of 0.005 meV, on up to eight randomly shifted k-meshes.", "BoltzTraP2 interpolated the bands from 530 k-points that symmetry leaves distinct, and misses further points near the edges by about 1 meV. The crystal's lattice planes lie up to 9.5 Å apart, so each k-point near a band edge was put on a line of 16 across the zone, at right angles to those planes. As a check, the sums were repeated with lines of half as many, and with a Fourier series that is smoother from one line to the next, each time with other random shifts. That changes the given tables of Seebeck coefficients and conductivities by 3% or less, with a coefficient's size taken as at least 86 μV/K and at most 500.", "The undoped values hang on the gap, and the coefficient above all on the assumption that electrons and holes have the same relaxation time. At 600 and 900 K they hold only for a perfect crystal, since a real one's defects can outnumber so few carriers. At 300 K so few carriers cross the gap that they aren't given."]}, "run_times": {"this_property": ["r²SCAN+SOC single point with band energies, 2 runs (18 atoms, 24 k-points): 49 s (bands at 62 k-points) and 2.7 min (bands at 164 k-points) on 16 vCPUs (Intel Xeon).", "r²SCAN+SOC single point with band energies, 2 runs (18 atoms, 24 k-points, bands at 171 k-points): 97 s to 2.6 min each on 16 vCPUs (Intel Xeon).", "BoltzTraP2, band interpolation and Boltzmann transport, 3 runs (18 atoms, 18 bands): from 22 s (266 irreducible k-points) to 32 s (530 irreducible k-points) on 4 vCPUs (Intel Xeon), summing to 80 s.", "BoltzTraP2, band interpolation and search for valleys (18 atoms, 18 bands, 194 irreducible k-points): 2 s on 4 vCPUs (AMD EPYC).", "Together these used 2.2 vCPU-hours."]}}